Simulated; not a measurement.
{"formula": "TlBaVO4", "space_group": "Pnma", "property": "effective masses", "method": {"name": "r²SCAN without spin–orbit coupling or phonons, as the bare bands' conductivity masses, averaged over each edge's carriers at 300 K", "program": "The DFT code and BoltzTraP2 26.3.1"}, "notes": ["A carrier's mass is the harmonic mean over directions.", "The distance to the next band is the least at one k-point, among the states within 0.1 eV of the edge.", "Spin–orbit coupling on its heavy atoms can change the masses markedly.", "Coordinates of k are in the reciprocal axes of the conventional cell.", "The remaining notes are on the crystal's structure and ground state.", "In our tests on thirteen oxides of pentavalent V, the gap in r²SCAN was from 13% narrower than the measured one to 30% wider, and more often wider.", "With spin–orbit coupling a gap in r²SCAN is usually too narrow, so it needn't be nearer the real one than the gap without."], "caution": "Some of these results are doubtful; see the notes after them.", "values": {"electron_mass_mₑ": 3.1, "electron_masses_by_direction_mₑ": {"along a": 2.2, "along b": 2.3, "along c": 11}, "electron_density_of_states_mass_mₑ": 4.2, "effective_density_of_conduction_states_at_300_K_per_cm3": 2.2e+20, "conduction_bottom_at": "zone-boundary point k = (0.5, 0, 0)", "distance_to_the_next_conduction_band_eV": 0.0, "hole_mass_mₑ": 1.6, "hole_masses_by_direction_mₑ": {"along c": 1.1, "along a": 2.0, "along b": 2.0}, "hole_density_of_states_mass_mₑ": 2.6, "effective_density_of_valence_states_at_300_K_per_cm3": 1.1e+20, "valence_top_at": "near k = (0, 0.29, 0)", "distance_to_the_next_valence_band_eV": 0.02}, "structure": {"cell": {"a": 7.926, "b": 5.897, "c": 10.452}, "sites": [["Tl", "4c", 0.171, 0.25, 0.0723], ["Ba", "4c", 0.496, 0.25, 0.7961], ["V", "4c", 0.2201, 0.25, 0.4201], ["O", "4c", 0.0049, 0.25, 0.4269], ["O", "4c", 0.2928, 0.25, 0.5751], ["O", "8d", 0.2143, 0.5073, 0.8448]], "relaxed_in": "r²SCAN", "starting_structure": "a measured one from the Crystallography Open Database"}, "ground_state": {"method": "r²SCAN", "program": "dft", "energy_above_hull_meV_per_atom": 0, "magnetic_order": "none"}, "notes_on_the_results": {"notes": ["Two bands meet at the conduction bottom, to within 5 meV."], "on_the_method": {"known_error": "We have no test on bands as narrow as its electrons', whose masses depend strongly on the functional, and whose real carriers often hop as small polarons."}}, "run_times": {"this_property": ["r²SCAN single point with band energies, 6 runs (28 atoms, 24 k-points): from 14 s (bands at 30 k-points) to 71 s (bands at 320 k-points) on 16 vCPUs (AMD EPYC), summing to 4.2 min.", "r²SCAN single point with band energies (28 atoms, 24 k-points, bands at 1 k-point): 20 s on 4 vCPUs (AMD EPYC).", "BoltzTraP2, band interpolation and Boltzmann transport (28 atoms, 14 bands, 563 irreducible k-points): 18 s on 4 vCPUs (AMD EPYC).", "Together these used 70 vCPU-minutes."]}}